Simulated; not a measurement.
{"reaction": "AlCl2(OEt) → AlCl2 + OEt", "what": "Loss of OEt from dichloro(ethoxo)aluminium as a radical, in the gas", "ligands": {"OEt": "ethoxo"}, "about": "Each species is calculated as one uncharged molecule in vacuum, in its lowest form found, whatever its form in a real solid, liquid or vapour. Molecules are chosen to fill series, and some have never been made.", "series": ["Loss of OEt from MCl2(OEt) as a radical, in the gas", "Loss of X from AlCl2X as a radical, in the gas", "Loss of OEt from Al(OEt)Z2 as a radical, in the gas"], "method": {"program": "The DFT code, in Gaussian basis sets, with all electrons and scalar relativity (X2C).", "structures": "Shapes, conformers and spins were searched with the learned potential OrbMol-v2. The lowest few of each spin were then relaxed in PBE0-D3(BJ), which also gave the harmonic vibrations. That used x2c-TZVPPall on C and H, and the energies' basis on other atoms.", "energies": "Single points on those structures, each with a search for lower electronic states, in x2c-TZVPPall (quadruple zeta from K on) with added diffuse functions, and with no counterpoise correction. Open shells are unrestricted, and so is a singlet where that lowers it. Each species has the spin that is lowest in ωB97M-V, which is the main method. ωB97M(2) is a double hybrid.", "CCSD(T)": "On restricted Hartree–Fock orbitals, in x2c-TZVPPall, plus MP2's change on going to x2c-QZVPPall with added diffuse functions. Hf to Hg instead have cc-pwCVTZ-PP and cc-pwCVQZ-PP, with core potentials. The valence is correlated, with any shells just under it, and the rest is frozen. It isn't extrapolated to a complete basis.", "thermal_terms": "An ideal gas at 1 bar, of rigid rotors with PBE0-D3(BJ)'s unscaled harmonic vibrations. The entropy of modes under about 100 cm⁻¹ is damped by Grimme's formula. Only one conformer counts, so entropies and free energies of floppy molecules are rough. All the methods share these terms, and the spin–orbit shift.", "charges_and_bond_orders": "Intrinsic charges and spin populations come from the DFT code's own form of intrinsic atomic orbitals, and bond orders are Wiberg–Mayer indices in similar orbitals.", "spin_orbit_coupling": "Only degenerate radicals' first-order lowering is counted, from their PBE0 orbitals, or for a free atom from the DFT code's built-in PBE atom."}, "check_against_measurements": "This reaction counts as unchecked, as the check had too few cases like it. On 36 measured main-group bond enthalpies (nearly all to H, halogens or alkyls, and none of them to Ga or In), ωB97M-V is off by a mean of 10 kJ/mol (3.1%), and passes the marks that were set beforehand.", "check_of_the_search": "Of 139 random reactions that were searched again, with 2.5 times the effort and other random starts, 0 of 263 species and 2 of 32 saddles came out over 4 kJ/mol lower. The largest fall in a barrier was 41 kJ/mol (13%). The reaction enthalpies moved by a mean of 0.1 kJ/mol (0.04%). That leaves out 1 whose repeat hadn't ended.", "products_less_reactants": {"enthalpy_at_298_K_kJ_per_mol": {"ωB97M-V": 470.7, "PBE0-D3(BJ)": 440.0, "r²SCAN-D4": 440.0, "ωB97M(2)": 471.3, "CCSD(T)": 479.2}, "agreement": "The 5 values agree on its sign. They span 39 kJ/mol, or 8% of ωB97M-V's.", "its_parts_kJ_per_mol": {"ωB97M-V electronic energy": 486.8, "spin–orbit shift": 0.0, "PBE0-D3(BJ) zero-point energy": -18.3, "heating to 298 K": 2.1}, "PBE0-D3(BJ)_entropy_at_298_K_J_per_mol_K": 175, "ωB97M-V_Gibbs_energy_at_1_bar_kJ_per_mol": {"298 K": 419, "500 K": 381, "700 K": 343}, "D3(BJ)_dispersion's_part_of_PBE0's_value_kJ_per_mol": 7.3}, "the_broken_bond_in_PBE0-D3(BJ)": {"ligand": "OEt", "distances_Å": {"Al–O": 1.665}, "bond_order": 0.81, "relaxed_force_constant_N_per_m": 434, "ligand's_intrinsic_charge_e": -0.47, "ligand's_Bader_charge_e": -0.82, "electronic_energy_to_part_the_unrelaxed_fragments_kJ_per_mol": 463, "their_relaxation_afterwards_kJ_per_mol": {"the rest": -1, "the ligand": -7}}, "ceilings_on_the_rate": {"method": "A rough ceiling, as no path was searched: the equilibrium constant, times the rate at which the two products would rejoin if every collision of hard spheres 5 Å across did so, and at most kT/h. A barrier to rejoining, a change of spin or the need to line up makes the real rate lower, perhaps by powers of ten. It's the forward rate alone, in the high-pressure limit, so a small molecule at a reactor's pressure can be far slower, and a surface far faster. The rates aren't checked against measurements, and an error of 10 kJ/mol changes one 8-fold at 300 °C. The methods share their entropies, whose error can be tenfold too, and isn't in the spread.", "200 °C": {"log10_of_the_rate_per_s": {"ωB97M-V": -32.8, "PBE0-D3(BJ)": -29.4, "r²SCAN-D4": -29.4, "ωB97M(2)": -32.8, "CCSD(T)": -33.7}, "spread_across_methods_in_powers_of_ten": 4.3, "in_ωB97M-V": {"set_by": "the products' parting", "ΔH_kJ_per_mol": 470, "log10_of_the_prefactor_of_exp(−ΔH/RT)_per_s": 19.1}}, "300 °C": {"log10_of_the_rate_per_s": {"ωB97M-V": -23.7, "PBE0-D3(BJ)": -20.9, "r²SCAN-D4": -20.9, "ωB97M(2)": -23.7, "CCSD(T)": -24.5}, "spread_across_methods_in_powers_of_ten": 3.6, "in_ωB97M-V": {"set_by": "the products' parting", "ΔH_kJ_per_mol": 469, "log10_of_the_prefactor_of_exp(−ΔH/RT)_per_s": 19.1}}, "400 °C": {"log10_of_the_rate_per_s": {"ωB97M-V": -17.3, "PBE0-D3(BJ)": -14.9, "r²SCAN-D4": -14.9, "ωB97M(2)": -17.3, "CCSD(T)": -17.9}, "spread_across_methods_in_powers_of_ten": 3.0, "in_ωB97M-V": {"set_by": "the products' parting", "ΔH_kJ_per_mol": 468, "log10_of_the_prefactor_of_exp(−ΔH/RT)_per_s": 19.1}}}, "species": [{"species": "AlCl2(OEt)", "name": "dichloro(ethoxo)aluminium", "formula": "C2H5AlCl2O", "spin": "singlet", "starts_relaxed": {"by the learned potential": 32, "by DFT, until clearly higher": 3}, "in_PBE0-D3(BJ)": {"bonds_to_the_centre": [{"ligand": "Cl", "count": 2, "distances_Å": {"Al–Cl": 2.071}, "bond_order": 0.97, "relaxed_force_constant_N_per_m": 280, "ligand's_intrinsic_charge_e": -0.36}, {"ligand": "OEt", "count": 1, "distances_Å": {"Al–O": 1.665}, "bond_order": 0.81, "relaxed_force_constant_N_per_m": 434, "ligand's_intrinsic_charge_e": -0.47}], "angles_degrees": {"Cl–Al–Cl": [120], "Cl–Al–O": [119, 121]}, "centre's_charge_e": {"intrinsic": 1.19, "Bader": 2.44}, "dipole_moment_D": 1.87, "highest_filled_level_eV": -8.62, "orbital_gap_eV": 7.52, "zero_point_energy_kJ_per_mol": 194.4, "entropy_at_298_K_J_per_mol_K": 394, "strongest_harmonic_infrared_bands_[cm⁻¹,km/mol]": [[224, 49], [619, 198], [753, 64], [1173, 99], [1202, 273]], "atoms_Å": "Al 0.000 0.000 0.000; Cl -1.983 0.027 -0.594; Cl 0.493 -0.500 1.958; C 3.199 -0.769 -1.735; C 2.594 0.435 -1.052; O 1.186 0.388 -1.102; H 4.289 -0.698 -1.736; H 2.856 -0.835 -2.768; H 2.919 -1.690 -1.218; H 2.912 1.353 -1.553; H 2.942 0.492 -0.014"}}, {"species": "AlCl2", "name": "aluminium dichloride", "formula": "AlCl2", "spin": "doublet", "⟨S²⟩_in_ωB97M-V": 0.751, "starts_relaxed": {"by the learned potential": 8, "by DFT, until clearly higher": 3}, "in_PBE0-D3(BJ)": {"bonds_to_the_centre": [{"ligand": "Cl", "count": 2, "distances_Å": {"Al–Cl": 2.101}, "bond_order": 1.0, "relaxed_force_constant_N_per_m": 241, "ligand's_intrinsic_charge_e": -0.36}], "angles_degrees": {"Cl–Al–Cl": [119]}, "centre's_charge_e": {"intrinsic": 0.72, "Bader": 1.63}, "centre's_intrinsic_spin_population": 0.83, "dipole_moment_D": 1.49, "highest_filled_level_eV": -6.72, "orbital_gap_eV": 3.38, "zero_point_energy_kJ_per_mol": 7.0, "entropy_at_298_K_J_per_mol_K": 290, "strongest_harmonic_infrared_bands_[cm⁻¹,km/mol]": [[144, 7], [456, 46], [571, 169]], "atoms_Å": "Al 0.000 0.000 0.000; Cl 0.997 0.455 -1.792; Cl 0.917 -1.303 1.369"}}, {"species": "OEt", "name": "ethoxyl radical", "formula": "C2H5O", "smiles": "CC[O]", "spin": "doublet", "⟨S²⟩_in_ωB97M-V": 0.754}], "run_times": ["search over shapes, conformers and spins, with the learned potential OrbMol-v2, 3 runs (3 to 11 atoms): 9 to 62 s each on 4 vCPUs (AMD EPYC).", "PBE0-D3(BJ) relaxations and vibrations, in the DFT code, 3 runs (3 to 11 atoms): 31 to 169 s each on 4 vCPUs (AMD EPYC).", "single points in four functionals, with PBE0's charges and bond orders, in the DFT code, 3 runs (3 to 11 atoms): 10 to 87 s each on 4 vCPUs (AMD EPYC).", "CCSD(T) in a triple-zeta basis, and MP2 in a quadruple-zeta one, in the DFT code (11 atoms): 45 s on 16 vCPUs (AMD EPYC).", "CCSD(T) in a triple-zeta basis, and MP2 in a quadruple-zeta one, in the DFT code (3 atoms): 8 s on 4 vCPUs (AMD EPYC).", "CCSD(T) in a triple-zeta basis, and MP2 in a quadruple-zeta one, in the DFT code (8 atoms): 27 s on 8 vCPUs (AMD EPYC).", "PBE0-D3(BJ) single points of the two unrelaxed fragments, in the DFT code (8 atoms): 7 s on 4 vCPUs (AMD EPYC)."]}